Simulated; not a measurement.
{"formula": "SrCrO4", "space_group": "P2_1/c", "property": "an insulator's quasiparticle gap, with spin–orbit coupling", "method": {"name": "G₀W₀ with spin–orbit coupling, starting from the crystal as relaxed in r²SCAN", "program": "dft", "run_in": "G₀W₀ with spin–orbit coupling", "as_run": ["G₀W₀ from r²SCAN, by the DFT code, on the structure that r²SCAN relaxed in the DFT code, with the screening's full dependence on frequency and without phonons. Each band edge is then moved as spin–orbit coupling moves it in r²SCAN."], "by_quantity": ["band gap, least direct gap: G₀W₀ from r²SCAN, plus r²SCAN's shift by spin–orbit coupling"], "in_general": "One step of many-body perturbation theory corrects the band edges, usually r²SCAN's. With elements beyond Ni, each then moves as spin–orbit coupling moves it in r²SCAN. Excitons and phonons are left out. On 23 heavy-atom crystals it missed measured gaps by 0.2 eV on average and 0.9 at worst, mostly too wide. Beyond those, CsF's was 0.8 too narrow. Those tests extrapolated the basis, where this calculation takes the DFT code's correction for it, and their errors needn't hold where compact d or f levels form a band edge. The DFT code calculates the quasiparticle levels, and r²SCAN's with and without the coupling. Our own scripts extrapolate the first in k-points, apply the DFT code's correction for the incomplete basis, interpolate them onto the crystal's denser bands, and add the coupling's effect.", "caveats": ["No parameter was fitted to measurement, but r²SCAN is G₀W₀'s usual start here because it came nearest to measured gaps in tests, which may have included this crystal."]}, "notes": ["G₀W₀ from r²SCAN, by the DFT code, on the structure that r²SCAN relaxed in the DFT code, with the screening's full dependence on frequency and without phonons. Each band edge is then moved as spin–orbit coupling moves it in r²SCAN."], "caution": "Some of these results are doubtful; see the notes after them.", "structure": {"cell": {"a": 6.734, "b": 7.392, "c": 8.595, "beta": 126.57}, "sites": [["Sr", "4e", 0.1709, 0.1578, 0.2731], ["Cr", "4e", 0.3119, 0.6652, 0.1971], ["O", "4e", 0.1199, 0.6618, 0.6197], ["O", "4e", 0.2003, 0.5046, 0.2568], ["O", "4e", 0.33, 0.6019, 0.0238], ["O", "4e", 0.4071, 0.2202, 0.1217]], "relaxed_in": "r²SCAN", "starting_structure": "a measured one from the Crystallography Open Database"}, "values": {"band_gap_by_G₀W₀_plus_r²SCAN's_shift_by_spin–orbit_coupling_in_eV": 5.06, "least_direct_gap_by_G₀W₀_plus_r²SCAN's_shift_by_spin–orbit_coupling_in_eV": 5.1, "excess_of_the_least_direct_gap_over_the_band_gap_by_G₀W₀_plus_r²SCAN's_shift_by_spin–orbit_coupling_in_eV": 0.04}, "notes_on_the_results": {"notes": ["Band gap in G₀W₀, with spin–orbit coupling: 5.06 eV, indirect, from the zone-boundary point k = (0.5, 0, 0) to Γ. The least direct gap is 5.10 eV, at the zone-boundary point k = (0.5, 0, 0). Other k-points, in another valley or along a flat band, lie so near an edge in energy that whether the gap is direct is too close to tell. Taken at face value, the valence band is 0.04 eV lower at Γ than at the zone-boundary point k = (0.5, 0, 0), and the conduction band is about as high at a point near k = (0.1, 0.17, 0.13) as at Γ. Here k is in the reciprocal axes of the conventional cell. Without the coupling the band gap is 5.06 eV. The steps and the error that follow are of that gap.", "In r²SCAN, G₀W₀'s two edge states lie 3.14 eV apart. With bare exact exchange in place of r²SCAN's exchange and correlation they would lie 14.6 eV apart, so screening takes back 9.5 eV. The quasiparticles' weights Z are 0.74 at the top and 0.75 at the bottom.", "Convergence: 20 k-points, with the screening and the empty bands cut off at 100 eV, give an unconverged 5.53 eV between the final edge states. Extrapolating the mesh, from 8 and 20 points, changes that by 0.00 eV. The DFT code's own correction for the incomplete basis, taken from two further runs on that finer mesh, one without it and one with it and with the program's own choice of bands and screening cutoff, changes those states' separation by −0.48 eV. An edge lies between the mesh's points, where the correction is interpolated. The numerical error is about ±0.25 eV, mostly from the basis. That error's share from the basis isn't measured for this crystal, but is taken as 40% of the correction, and at least 0.25 eV.", "The compact d levels of Cr converge very slowly with the basis in GW, so where they form a band edge, the gap rests on the DFT code's correction for that basis, and may be off by a few tenths of an eV. But its accuracy isn't established for Cr, where the error may be larger."], "on_the_method": {"caveats": ["The compact d levels of Cr converge very slowly with the basis in GW, so where they form a band edge, the gap rests on the DFT code's correction for that basis, and may be off by a few tenths of an eV. But its accuracy isn't established for Cr, where the error may be larger.", "An edge lies between the mesh's points, where the correction is interpolated. The numerical error is about ±0.25 eV, mostly from the basis. That error's share from the basis isn't measured for this crystal, but is taken as 40% of the correction, and at least 0.25 eV."], "uncertainty_of_the_calculation": {"band gap": "0.25 eV"}}}, "run_times": {"this_calculation": ["G₀W₀@r²SCAN quasiparticle energies with their ground state (24 atoms, 8 k-points, 876 bands, 100 eV screening cutoff): 41 s on 4 vCPUs (AMD EPYC).", "G₀W₀@r²SCAN quasiparticle energies with their ground state (24 atoms, 20 k-points, 876 bands, 100 eV screening cutoff): 44 s on 16 vCPUs (AMD EPYC).", "G₀W₀@r²SCAN quasiparticle energies without the basis correction, with their ground state (24 atoms, 20 k-points, 876 bands, 100 eV screening cutoff): 80 s on 16 vCPUs (Intel Xeon).", "G₀W₀@r²SCAN quasiparticle energies with the basis correction, with their ground state (24 atoms, 20 k-points, 574 bands, 101 eV screening cutoff): 2.3 min on 16 vCPUs (Intel Xeon).", "r²SCAN single point with band energies, 2 runs (24 atoms, 36 k-points): 8 s (bands at 3 k-points) and 19 s (bands at 6 k-points) on 4 vCPUs (Intel Xeon).", "r²SCAN+SOC single point with band energies (24 atoms, 36 k-points, with a search for the band edges over many further k-points): 24 s on 16 vCPUs (AMD EPYC).", "Together these used 81 vCPU-minutes."]}}